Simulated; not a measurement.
{"formula": "TlCdCl3", "space_group": "Pnma", "property": "Seebeck coefficient against doping and temperature", "of": {"carriers": "holes"}, "method": {"name": "Boltzmann equation at a constant relaxation time, on r²SCAN's bands with spin–orbit coupling and without rVV10", "program": "The DFT code and BoltzTraP2 26.3.1", "known_error": "In our only tests with gaps over 1 eV in r²SCAN, on three oxides and TiCoSb, whose gaps reach 2.2 eV, it fell short of all 14 measured coefficients, typically by a third. Our checks add no k-points between the lines that a note describes, so a value can occasionally be off by several times what they show, above all where many bands cross near an edge, as in a supercell."}, "notes": ["Each mass is that of one parabolic band with as many holes and the same conductivity or Seebeck coefficient.", "The values without an axis are for grains of all orientations side by side.", "While one sign of carrier conducts, the coefficient depends on how the relaxation time changes with energy, and not on its length. The second set of values has scattering in proportion to the density of states, which in doped crystals missed measurements by more, nearly always falling short, and sometimes had the wrong sign.", "The highest power factor is sought among the dopings of 10¹⁷ to 10²¹ per cm³ that give the coefficient the carriers' own sign, and leave the Fermi level within 0.5 eV of the gap.", "Doping only moves the Fermi level in the static crystal's bands, which is crude at 10²¹ per cm³. Phonon drag and polarons are left out, and whether the crystal can be so doped or so heated isn't calculated.", "The remaining notes are on the crystal's structure and ground state.", "Without spin–orbit coupling, the gap in r²SCAN+rVV10 of a halide of Tl or Pb is typically about 10% too narrow.", "With spin–orbit coupling a gap in r²SCAN+rVV10 is usually too narrow, so it needn't be nearer the real one than the gap without."], "structure": {"cell": {"a": 8.857, "b": 3.942, "c": 14.735}, "sites": [["Tl", "4c", 0.0702, 0.25, 0.176], ["Cd", "4c", 0.3323, 0.25, 0.9431], ["Cl", "4c", 0.2096, 0.25, 0.7876], ["Cl", "4c", 0.3341, 0.25, 0.5048], ["Cl", "4c", 0.4751, 0.25, 0.103]], "relaxed_in": "r²SCAN+rVV10", "starting_structure": "a calculated one from the Materials Project"}, "values": {"net_doping_per_cm3": [1e+18, 1e+19, 1e+20, 1e+21], "seebeck_coefficient_microvolt_per_K": {"300 K": [596, 397, 200, 41], "600 K": [657, 458, 260, 76], "900 K": [692, 494, 296, 104]}, "seebeck_coefficient_with_scattering_by_density_of_states_microvolt_per_K": {"300 K": [582, 384, 189, 32], "600 K": [643, 444, 246, 56], "900 K": [672, 474, 275, 74]}, "seebeck_coefficient_by_axis_microvolt_per_K": {"a": {"300 K": [605, 406, 206, 37], "600 K": [656, 457, 258, 67], "900 K": [686, 488, 289, 93]}, "b": {"300 K": [586, 388, 194, 46], "600 K": [658, 460, 264, 86], "900 K": [699, 501, 304, 116]}, "c": {"300 K": [586, 387, 190, null], "600 K": [653, 454, 257, null], "900 K": [693, 494, null, null]}}, "conductivity_over_relaxation_time_1e18_per_ohm_m_s": {"300 K": [0.019, 0.19, 2.0, 18], "600 K": [0.019, 0.19, 1.9, 17], "900 K": [0.018, 0.18, 1.8, 16]}, "conductivity_over_relaxation_time_by_axis_1e18_per_ohm_m_s": {"a": {"300 K": [0.029, 0.3, 3.1, 27], "600 K": [0.03, 0.3, 3.0, 26], "900 K": [0.027, 0.27, 2.7, 23]}, "b": {"300 K": [0.026, 0.26, 2.5, 23], "600 K": [0.024, 0.24, 2.4, 23], "900 K": [0.023, 0.23, 2.3, 21]}, "c": {"300 K": [0.0034, 0.034, 0.34, null], "600 K": [0.0031, 0.031, 0.31, null], "900 K": [0.0029, 0.029, null, null]}}, "fermi_level_below_the_valence_band_top_eV": {"300 K": [-0.12, -0.06, 0.01, 0.18], "600 K": [-0.29, -0.17, -0.04, 0.17], "900 K": [-0.47, -0.29, -0.1, 0.15]}, "conductivity_mass_in_electron_masses": {"300 K": [1.4, 1.4, 1.4, 1.6], "600 K": [1.5, 1.5, 1.5, 1.6], "900 K": [1.6, 1.6, 1.6, 1.8]}, "seebeck_mass_in_electron_masses": {"300 K": [2.2, 2.2, 2.1, 1.4], "600 K": [1.8, 1.8, 1.7, 1.3], "900 K": [1.6, 1.6, 1.5, 1.3]}, "highest_power_factor_over_relaxation_time_1e10_W_per_m_K2_s": {"300 K": 8.2, "600 K": 16, "900 K": 22}, "doping_at_that_power_factor_per_cm3": {"300 K": 2e+20, "600 K": 3e+20, "900 K": 4e+20}, "seebeck_coefficient_at_that_power_factor_microvolt_per_K": {"300 K": 165, "600 K": 169, "900 K": 175}, "gap_of_these_bands_eV": 3.26}, "ground_state": {"method": "r²SCAN+rVV10", "program": "dft", "energy_above_hull_meV_per_atom": 0, "magnetic_order": "none"}, "notes_on_the_results": {"notes": ["The bands have a gap of 3.26 eV, against a gap of 3.54 eV without spin–orbit coupling.", "The sums count the calculated bands' states within 1.2 eV of the band edges, with BoltzTraP2's limit on the Fermi function's argument (fd._FD_XMAX) set to 60. For the second set, our script finds the mean squared velocity at each energy in bins of 0.005 meV, on up to eight randomly shifted k-meshes.", "BoltzTraP2 interpolated the bands from 576 k-points that symmetry leaves distinct, and misses further points near the edges by about 2 meV. The crystal's lattice planes lie up to 14.7 Å apart, so each k-point near a band edge was put on a line of 16 across the zone, at right angles to those planes. As a check, the sums were repeated with lines of half as many, and with a Fourier series that is smoother from one line to the next, each time with other random shifts. That changes the given tables of Seebeck coefficients and conductivities by 5% or less, with a coefficient's size taken as at least 86 μV/K and at most 500. Any that it changes by over 5%, or doesn't give, is null, as is an axis's coefficient wherever its conductivity is. So is any mass or power factor that rests on one, or itself changes by over 10%, or whose best doping isn't settled."]}, "run_times": {"this_property": ["r²SCAN single point, 2 runs (20 atoms): 19 s (20 k-points) and 37 s (84 k-points) on 4 vCPUs (AMD EPYC).", "r²SCAN single point with band energies, 6 runs (20 atoms, 20 k-points): from 9 s (bands at 18 k-points) to 15 s (bands at 45 k-points) on 16 vCPUs (AMD EPYC), summing to 67 s.", "r²SCAN+SOC single point with band energies, 3 runs (20 atoms, 20 k-points): from 45 s (bands at 24 k-points) to 3.3 min (bands at 86 k-points) on 16 vCPUs (Intel Xeon), summing to 7.1 min.", "r²SCAN+SOC single point with band energies, 3 runs (20 atoms, 20 k-points): from 4.0 min (bands at 134 k-points) to 9.0 min (bands at 133 k-points) on 16 vCPUs (Intel Xeon), summing to 18 min.", "BoltzTraP2, band interpolation and Boltzmann transport, 3 runs (20 atoms, 16 bands): from 10 s (309 irreducible k-points) to 21 s (576 irreducible k-points) on 4 vCPUs (AMD EPYC), summing to 51 s.", "Together these used 7.0 vCPU-hours."]}}